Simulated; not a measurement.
{"formula": "La4IrTe3", "space_group": "Cmmm", "property": "relaxed structure and formation energy", "method": {"name": "r²SCAN+rVV10", "program": "dft", "known_error": "On compounds with a large volume per atom in our tests, it missed measured formation enthalpies by 0.06 eV per atom and volumes by 1.7% on average. Its competing phases and elements may have used any of our builds. Put on one zero, their energies agreed within 0.13 meV per atom in nine of ten, but about one magnetic run in fifty ended in another state."}, "notes": ["DFT took every step of the relaxation. No distortion of lower symmetry was looked for, except any that an order of spins or orbitals brings, so the crystal may be unstable against one.", "The values with spin–orbit coupling rest on a further run, with no atom moved. All the others leave it out.", "The hull is built from a list of measured and predicted phases of these elements, in the same method. Most of those were relaxed by a learned potential and then loosely by DFT, which in a few left the potential's cell as it was.", "In our tests the cohesive energies of 22 transition metals missed by 0.4 eV per atom on average, and a compound carries its elements' errors in proportion.", "The states at the Fermi level are averaged over about 0.1 eV.", "A label such as La1 counts that element's sites, in the structure's order.", "The formation energy is relative to double hcp La, fcc Ir and trigonal Te."], "caution": "Some of these results are doubtful; see the notes after them.", "values": {"formation_energy_eV_per_atom": -1.56, "energy_above_hull_meV_per_atom": 35, "cohesive_energy_eV_per_atom": 5.56, "band_gap_eV": 0.0, "states_at_fermi_level_per_eV_per_atom": 0.78, "unenhanced_sommerfeld_coefficient_mJ_per_K2_per_mol_of_atoms": 1.84, "density_g_per_cm3": 7.23, "volume_Å3_per_atom": 32.46, "magnetic_order": "none", "formation_energy_with_spin_orbit_eV_per_atom": -1.551, "band_gap_with_spin_orbit_eV": 0.0, "states_at_fermi_level_with_spin_orbit_per_eV_per_atom": 0.69, "dimensions_of_bonding": 3, "is_polar": false, "nearest_neighbours_Å": {"La–Ir": 2.9, "La–Te": 3.18}, "neighbours": {"La1": "2 Ir at 2.90 Å (97° apart), 4 Te (2 at 3.25 and 2 at 3.47 Å) and 1 La at 3.83 Å", "La2": "1 Ir at 3.08 Å and 5 Te (4 at 3.18 and 1 at 3.37 Å)", "Ir": "6 La (4 at 2.90 and 2 at 3.08 Å) [octahedron, angles 83 to 97°]", "Te1": "6 La (2 at 3.37 and 4 at 3.47 Å)", "Te2": "6 La (4 at 3.18 and 2 at 3.25 Å)"}, "lowest_mixture_of_other_formulas": [{"formula": "La6IrTe5", "space_group": "C2/m", "share_of_atoms": 0.9, "formation_energy_eV_per_atom": -1.688, "structure_is_by_analogy": true}, {"formula": "LaIr", "space_group": "P6_3/mmc", "share_of_atoms": 0.1, "formation_energy_eV_per_atom": -0.748, "structure_is_from": "Alexandria"}], "energy_above_that_mixture_meV_per_atom": 35}, "structure": {"cell": {"a": 9.236, "b": 12.893, "c": 4.361}, "sites": [["La", "4g", 0.2928, 0, 0], ["La", "4j", 0, 0.261, 0.5], ["Ir", "2c", 0.5, 0, 0.5], ["Te", "2d", 0, 0, 0.5], ["Te", "4e", 0.25, 0.25, 0]], "relaxed_in": "r²SCAN+rVV10", "before_relaxation": {"source": "a calculated one from the Alexandria database", "space_group": "Cmmm", "cell": {"a": 9.302, "b": 12.823, "c": 4.396}, "sites": [["La", "4g", 0.2856, 0, 0], ["La", "4j", 0, 0.2679, 0.5], ["Ir", "2c", 0.5, 0, 0.5], ["Te", "2d", 0, 0, 0.5], ["Te", "4e", 0.25, 0.25, 0]]}}, "notes_on_the_results": {"notes": ["Through its 4 Te, La1 shares edges with 5 La, and corners with 10 La (La–Te–La 78 to 180°). Through its 5 Te, La2 shares edges with 8 La, and corners with 9 La (La–Te–La 82 to 180°). That count leaves out Ir.", "Started from a learned potential's guess instead, DFT relaxes the crystal into another form, which isn't clearly lower.", "Another structure of this formula, one built by analogy with a form of La₄GaTe₃, in space group P2/c, lies 28 meV per atom below the crystal. That structure has a formation energy of −1.588 eV per atom and 32.8 Å³ per atom, and is listed with 16 atoms in its primitive cell. On its own mesh of k-points, that structure's gap is zero in r²SCAN+rVV10 (a full calculation may find another magnetic order, and a gap that differs by about 1 eV).", "No lower state came from starting with parallel or opposed spins."]}, "run_times": {"relaxation_and_ground_state": ["The learned potential PET-MAD, first guess at the structure, which DFT may not use (8 atoms): 12 s on 4 vCPUs (AMD EPYC).", "r²SCAN+rVV10 single point, 19 runs (8 atoms): from 13 s (128 k-points, light settings) to 47 s (120 k-points, spin-polarised, light settings) on 4 vCPUs (AMD EPYC), summing to 8.3 min.", "r²SCAN+rVV10 single point, 11 runs: from 9 s (8 atoms, 336 k-points) to 66 s (16 atoms, 64 k-points, spin-polarised, light settings) on 16 vCPUs (AMD EPYC), summing to 5.3 min.", "r²SCAN+rVV10 relaxation, 2 runs (8 atoms, 144 k-points): 15 s (5 steps) and 20 s (7 steps) on 16 vCPUs (AMD EPYC).", "r²SCAN+rVV10 relaxation (8 atoms, 54 k-points, 4 steps): 14 s on 4 vCPUs (AMD EPYC).", "r²SCAN+rVV10 single point with band energies (8 atoms, 180 k-points, bands at 166 k-points): 17 s on 16 vCPUs (AMD EPYC).", "r²SCAN+rVV10 single point with density of states (8 atoms, 105 k-points, 840-point k-mesh for the density of states): 14 s on 16 vCPUs (AMD EPYC).", "r²SCAN+rVV10+SOC single point with density of states (8 atoms, 105 k-points, 840-point k-mesh for the density of states): 56 s on 16 vCPUs (AMD EPYC).", "Together these used 2.5 vCPU-hours."]}}